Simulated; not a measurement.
{"material": "amorphous SiO₂/largely crystalline HfO₂ with an oxide layer of 50% Ca and 50% Dy", "family": "dipole layers between amorphous silica and largely crystalline hafnia", "design": {"dopant": "Ca", "codopant": "Dy", "share": 50}, "added_cations_1e14_per_cm2": {"Ca": 3.63, "Dy": 3.63}, "method": "Learned potentials made this structure. NEP89 quenched the two films, and PET-MAD relaxed them, and then, with every mass set to 25 u, melted the middle of the stack at 5000 K, held it at 3200 K for 4.5 ps, cooled it to 1400 K in 9 ps and then to 100 K, and relaxed it. r²SCAN in our DFT code at 500 eV (PAW, Γ point, dipole correction) then relaxed it for up to 12 steps, towards 0.12 eV/Å. Atoms tagged 0 stayed where the potentials put them, and those tagged 2 moved as one body. The undoped stacks' and crystalline oxides' values were calculated beforehand in our DFT code, with the same PAW files. A threshold shift is the vacuum step of a blank, which is the same stack with a layer of HfO₂, less this stack's. The learned potential is poor for open 4f shells, so it melted Y in place of Dy, and only the DFT relaxation tells the two apart. There Dy is trivalent, with its 4f electrons held in the core, so their levels are left out of the gap.", "check_against_measurements": "This method missed its check: for six elements, differences between mean shifts were 0.32 V off, where 0.25 was allowed and predicting no change gives 0.44. That supports a large change's direction, and not its size. The other quantities are unchecked. No measured shift was compared for Ca. Measured with Dy alone, in other stacks: about −0.25 V from a 1 nm cap, of which an unknown share reached the interface (Van Elshocht et al., Journal of Vacuum Science and Technology B 27, 209, 2009).", "limits": "There is no silicon channel, gate metal or fixed charge, and the layer was put at the interface by hand. The potentials have no explicit long-range electrostatics. PET-MAD's energies favour large dipoles more than r²SCAN's do, so it probably exaggerates differences between layers. The slab's free faces can set its gap. The melt's height is fixed by an assumed volume for each oxide, which the added thickness mostly repeats.", "note": "This is one small glass. Its step scatters from glass to glass by 0.6 to 1.2 V, depending on the layer, so only the mean of many is a prediction. A state's shares are as our DFT code divides it among the atoms, and another division would give other shares.", "caution": "Some of these results are doubtful; see the notes after them.", "zero_of_the_shifts": "The blank only adds HfO₂ to HfO₂, which should shift nothing, yet its vacuum step lies 0.26 ± 0.05 V from that of the stack with no layer, for an unknown cause. So the zero of these shifts is unsure by about that much, and those from the blank were mostly more negative than the measured ones.", "threshold_shift_of_all_cells_V": {"mean": -0.68, "standard_error": 0.082, "cells": 128, "mean_from_the_stack_with_no_layer": -0.415}, "r2SCAN": {"vacuum_step_hafnia_less_silica_eV": -0.596, "slab_gap_eV": 4.142, "highest_filled_state_shares": {"Si": 0.0, "O": 0.95, "Hf": 0.03, "Ca": 0.01, "Dy": 0.01}, "lowest_empty_state_shares": {"Si": 0.17, "O": 0.66, "Hf": 0.08, "Ca": 0.05, "Dy": 0.03}, "threshold_shift_V": -1.426, "largest_force_left_eV_per_angstrom": 0.061, "dopants": {"Ca": {"effective_coordination_number": 4.81, "oxygen_bond_angstrom": 2.384, "share_of_its_oxygens_on_Si": 0.38, "share_of_its_oxygens_on_Hf": 0.62}, "Dy": {"effective_coordination_number": 5.07, "oxygen_bond_angstrom": 2.24, "share_of_its_oxygens_on_Si": 0.18, "share_of_its_oxygens_on_Hf": 0.71}}, "Si_O_Si_bridges": 44, "oxygens_on_one_Si": 8, "O_O_bonds": 0}, "structure_from_the_learned_potentials": {"cell_angstrom": [10.5, 10.5, 29.0], "elements": "Si O Si O Si O Si Si O O O Si O Si O O O Si O O O O Si O Si O O O O Si O O O O O O Si Si Si Si Si O O O O O Si O O O O O O O O O Si O O O Si Si O O O Si O Si O O Si Si O O Hf Hf O O Hf O Hf O O O O Hf Hf O Hf O Hf O O Hf O O O O O Hf O Hf O O O O Hf O O O O Hf O O Hf O O Hf Hf O O Hf O Hf Hf O Hf O O O Hf O O O Hf O O O O O O Hf Hf O Ca O O Dy O O Ca O Dy O O Dy O O Ca Dy O Ca", "tags": "010100001111110111111101100110010010111010000111100000100001010011010010121221122121122112221112211121211111221211112211122212121221221222121222111111111111111111", "positions_angstrom": [[3.743, 9.258, 7.359], [7.116, 5.001, 10.423], [0.996, 9.025, 6.517], [5.01, 3.534, 11.087], [5.669, 6.847, 7.525], [3.729, 0.395, 7.572], [1.188, 6.043, 6.198], [9.689, 3.949, 5.966], [0.338, 6.695, 12.736], [2.896, 7.482, 12.744], [9.556, 4.258, 12.531], [8.712, 1.304, 9.426], [1.469, 7.632, 10.472], [1.523, 3.945, 10.712], [6.398, 7.084, 8.95], [8.385, 6.676, 13.596], [1.41, 9.936, 14.854], [7.619, 7.903, 12.727], [0.224, 4.517, 9.972], [8.777, 0.076, 10.48], [5.645, 5.574, 12.607], [1.238, 2.414, 11.309], [3.985, 4.706, 6.319], [8.543, 9.269, 12.794], [2.613, 0.333, 14.26], [5.349, 4.508, 5.394], [6.988, 3.467, 7.227], [8.785, 2.664, 10.373], [9.188, 1.998, 15.435], [10.188, 5.199, 8.632], [9.614, 4.097, 7.594], [2.037, 5.153, 11.666], [8.946, 6.193, 8.917], [3.477, 3.138, 6.558], [2.737, 3.684, 9.696], [4.702, 2.614, 8.639], [6.191, 4.466, 11.655], [9.719, 5.673, 13.372], [4.056, 2.817, 10.056], [4.295, 1.884, 7.255], [8.668, 2.954, 11.978], [2.595, 9.152, 6.21], [4.532, 5.652, 7.57], [8.241, 4.316, 5.261], [0.747, 9.041, 8.128], [3.595, 1.381, 10.684], [1.769, 6.767, 11.858], [6.518, 0.28, 12.011], [10.087, 5.379, 14.914], [8.18, 1.117, 6.223], [0.695, 7.567, 5.851], [9.844, 1.242, 8.232], [0.072, 10.287, 6.029], [0.232, 5.026, 5.38], [1.587, 10.306, 10.217], [2.716, 5.594, 5.794], [6.854, 4.629, 6.076], [5.634, 1.477, 6.442], [7.288, 1.22, 8.634], [7.168, 3.408, 12.486], [9.772, 1.103, 6.581], [8.098, 0.142, 11.991], [5.046, 8.304, 7.022], [3.22, 8.6, 8.752], [7.738, 7.419, 11.154], [7.595, 6.44, 9.851], [6.85, 6.189, 6.586], [1.722, 8.871, 9.427], [0.929, 5.877, 7.809], [10.278, 2.436, 5.782], [2.089, 1.002, 11.198], [7.044, 1.832, 7.138], [7.581, 8.618, 15.649], [3.094, 2.943, 21.726], [3.337, 2.985, 19.628], [1.845, 6.435, 23.312], [5.948, 4.69, 23.736], [10.202, 8.041, 16.118], [3.056, 6.333, 19.635], [0.698, 4.686, 23.739], [1.845, 2.938, 23.312], [4.369, 4.66, 20.158], [8.343, 2.937, 21.727], [4.304, 1.224, 19.865], [6.006, 0.908, 15.933], [9.757, 8.185, 22.208], [7.095, 2.938, 23.313], [9.442, 6.457, 17.943], [5.392, 7.918, 18.245], [0.701, 8.186, 23.733], [4.507, 8.19, 22.208], [5.622, 9.939, 21.923], [8.95, 9.707, 17.878], [0.407, 3.382, 19.057], [6.991, 8.232, 19.576], [0.7, 1.188, 23.735], [8.342, 6.441, 21.726], [4.039, 2.844, 17.704], [7.82, 4.794, 16.015], [5.762, 9.429, 15.397], [3.141, 4.691, 23.685], [8.164, 6.407, 19.537], [0.371, 6.434, 21.923], [4.256, 6.234, 18.047], [9.561, 8.223, 20.049], [6.692, 2.79, 17.806], [8.457, 6.879, 16.127], [1.01, 9.966, 17.713], [0.373, 2.938, 21.922], [3.092, 9.937, 21.725], [2.624, 5.655, 14.997], [9.758, 4.686, 22.209], [9.164, 3.042, 18.067], [6.972, 6.695, 17.639], [5.431, 1.266, 17.906], [9.343, 1.286, 20.098], [8.392, 1.191, 23.684], [1.844, 9.936, 23.31], [8.185, 9.959, 19.648], [1.722, 7.683, 19.072], [6.136, 8.234, 13.344], [9.758, 1.188, 22.209], [5.95, 1.188, 23.738], [7.094, 6.439, 23.311], [7.867, 2.806, 19.566], [3.142, 8.188, 23.683], [0.059, 8.281, 18.205], [3.142, 1.19, 23.678], [4.274, 8.062, 19.973], [8.389, 4.689, 23.681], [4.507, 4.689, 22.209], [1.934, 4.623, 19.362], [8.393, 8.188, 23.685], [8.342, 9.94, 21.727], [9.556, 3.708, 16.197], [5.621, 2.938, 21.924], [3.092, 6.438, 21.726], [5.95, 8.191, 23.735], [5.02, 9.761, 17.572], [0.369, 9.937, 21.923], [4.065, 10.031, 14.295], [4.51, 1.188, 22.207], [7.096, 9.938, 23.314], [5.621, 6.44, 21.921], [2.532, 10.101, 19.459], [7.088, 4.734, 19.517], [5.038, 4.322, 15.435], [10.109, 10.448, 16.075], [1.643, 1.912, 19.447], [9.618, 4.608, 20.123], [4.652, 9.605, 12.13], [2.35, 0.298, 12.607], [4.545, 6.275, 14.317], [6.847, 0.934, 19.395], [4.967, 7.725, 16.0], [5.872, 4.742, 17.469], [8.85, 1.485, 12.672], [2.664, 1.839, 14.788], [6.707, 2.76, 14.872], [2.881, 3.701, 15.856], [0.902, 3.657, 17.04], [1.468, 7.557, 14.793]]}, "structure_after_r2SCAN": {"cell_angstrom": [10.5, 10.5, 29.0], "elements": "Si O Si O Si O Si Si O O O Si O Si O O O Si O O O O Si O Si O O O O Si O O O O O O Si Si Si Si Si O O O O O Si O O O O O O O O O Si O O O Si Si O O O Si O Si O O Si Si O O Hf Hf O O Hf O Hf O O O O Hf Hf O Hf O Hf O O Hf O O O O O Hf O Hf O O O O Hf O O O O Hf O O Hf O O Hf Hf O O Hf O Hf Hf O Hf O O O Hf O O O Hf O O O O O O Hf Hf O Ca O O Dy O O Ca O Dy O O Dy O O Ca Dy O Ca", "tags": "010100001111110111111101100110010010111010000111100000100001010011010010121221122121122112221112211121211111221211112211122212121221221222121222111111111111111111", "positions_angstrom": [[3.743, 9.258, 7.359], [7.089, 4.932, 10.31], [0.996, 9.025, 6.517], [4.926, 3.543, 11.084], [5.669, 6.847, 7.525], [3.729, 0.395, 7.572], [1.188, 6.043, 6.198], [9.689, 3.949, 5.966], [0.364, 6.616, 12.637], [2.939, 7.404, 12.651], [9.556, 4.17, 12.494], [8.714, 1.268, 9.417], [1.473, 7.553, 10.403], [1.505, 3.879, 10.68], [6.398, 7.084, 8.95], [8.445, 6.582, 13.547], [1.484, 9.776, 14.732], [7.681, 7.826, 12.701], [0.208, 4.49, 9.964], [8.787, 0.021, 10.44], [5.71, 5.608, 12.481], [1.25, 2.356, 11.312], [3.985, 4.706, 6.319], [8.586, 9.205, 12.749], [2.709, 0.179, 14.208], [5.349, 4.508, 5.394], [6.988, 3.467, 7.227], [8.811, 2.622, 10.345], [9.374, 1.858, 15.303], [10.188, 5.199, 8.632], [9.614, 4.097, 7.594], [2.071, 5.08, 11.608], [8.946, 6.193, 8.917], [3.477, 3.138, 6.558], [2.677, 3.616, 9.616], [4.702, 2.614, 8.639], [6.177, 4.434, 11.572], [9.777, 5.59, 13.307], [4.013, 2.8, 10.032], [4.295, 1.884, 7.255], [8.645, 2.894, 11.94], [2.595, 9.152, 6.21], [4.532, 5.652, 7.57], [8.241, 4.316, 5.261], [0.747, 9.041, 8.128], [3.582, 1.345, 10.604], [1.8, 6.693, 11.784], [6.506, 0.13, 11.925], [10.206, 5.298, 14.828], [8.18, 1.117, 6.223], [0.695, 7.567, 5.851], [9.844, 1.242, 8.232], [0.072, 10.287, 6.029], [0.232, 5.026, 5.38], [1.567, 10.249, 10.23], [2.716, 5.594, 5.794], [6.854, 4.629, 6.076], [5.634, 1.477, 6.442], [7.288, 1.22, 8.634], [7.142, 3.363, 12.395], [9.772, 1.103, 6.581], [8.086, 0.056, 11.941], [5.046, 8.304, 7.022], [3.22, 8.6, 8.752], [7.78, 7.344, 11.133], [7.589, 6.397, 9.829], [6.85, 6.189, 6.586], [1.717, 8.838, 9.423], [0.929, 5.877, 7.809], [10.278, 2.436, 5.782], [2.115, 0.946, 11.184], [7.044, 1.832, 7.138], [7.697, 8.451, 15.556], [3.279, 2.74, 21.564], [3.511, 2.789, 19.483], [2.03, 6.232, 23.15], [6.133, 4.487, 23.574], [10.321, 7.884, 15.978], [3.215, 6.121, 19.481], [0.884, 4.483, 23.576], [2.031, 2.735, 23.15], [4.556, 4.46, 19.984], [8.528, 2.734, 21.564], [4.491, 1.034, 19.704], [6.15, 0.747, 15.79], [9.942, 7.983, 22.046], [7.28, 2.735, 23.15], [9.603, 6.265, 17.796], [5.552, 7.727, 18.114], [0.886, 7.983, 23.57], [4.693, 7.987, 22.046], [5.807, 9.736, 21.76], [9.101, 9.514, 17.739], [0.581, 3.154, 18.918], [7.163, 8.038, 19.446], [0.885, 0.985, 23.573], [8.527, 6.238, 21.563], [4.243, 2.694, 17.564], [7.966, 4.6, 15.894], [5.882, 9.275, 15.302], [3.326, 4.488, 23.522], [8.342, 6.211, 19.399], [0.556, 6.231, 21.76], [4.409, 6.035, 17.897], [9.743, 8.027, 19.894], [6.881, 2.591, 17.648], [8.59, 6.707, 16.011], [1.16, 9.778, 17.56], [0.558, 2.735, 21.76], [3.277, 9.734, 21.562], [2.733, 5.483, 14.892], [9.943, 4.483, 22.047], [9.34, 2.865, 17.909], [7.125, 6.5, 17.511], [5.61, 1.089, 17.784], [9.542, 1.102, 19.927], [8.577, 0.988, 23.522], [2.029, 9.733, 23.147], [8.344, 9.757, 19.507], [1.897, 7.462, 18.866], [6.206, 8.155, 13.311], [9.943, 0.986, 22.046], [6.135, 0.985, 23.575], [7.279, 6.236, 23.149], [8.055, 2.612, 19.418], [3.327, 7.985, 23.52], [0.223, 8.092, 18.051], [3.327, 0.987, 23.515], [4.432, 7.862, 19.82], [8.574, 4.486, 23.518], [4.693, 4.486, 22.047], [2.098, 4.407, 19.244], [8.578, 7.986, 23.522], [8.527, 9.737, 21.565], [9.734, 3.557, 16.073], [5.806, 2.736, 21.762], [3.278, 6.236, 21.563], [6.136, 7.988, 23.573], [5.24, 9.584, 17.448], [0.554, 9.734, 21.76], [4.134, 9.851, 14.246], [4.695, 0.985, 22.044], [7.281, 9.735, 23.151], [5.806, 6.237, 21.759], [2.699, 9.899, 19.3], [7.276, 4.537, 19.368], [5.188, 4.194, 15.312], [10.206, 10.265, 15.954], [1.841, 1.687, 19.258], [9.792, 4.399, 19.963], [4.662, 9.408, 12.086], [2.474, 0.222, 12.556], [4.657, 6.113, 14.29], [7.035, 0.745, 19.257], [5.069, 7.568, 15.912], [6.031, 4.547, 17.376], [8.776, 1.423, 12.635], [2.782, 1.671, 14.761], [6.877, 2.618, 14.823], [3.042, 3.536, 15.779], [1.079, 3.506, 16.914], [1.618, 7.414, 14.728]]}, "notes_on_the_results": {"known_limit": "Where our DFT code holds a lanthanide's 4f shell in the core, it uses pslibrary's PAW files with an added f projector. That projector was set by agreement with VASP, so a repeat in VASP isn't wholly independent. "}, "run_times": ["melt and quench of 2 cells with the learned potential PET-MAD, 64 runs (162 atoms): 2,986 to 5,353 s each on 4 vCPUs (AMD EPYC, Intel Xeon).", "r²SCAN relaxation in our DFT code, 128 runs (162 atoms): 137 to 1,012 s each on 16 vCPUs (AMD EPYC, Intel Xeon).", "HSE06 single point in our DFT code, 4 runs (162 atoms): 480 to 729 s each on 16 vCPUs (AMD EPYC)."]}